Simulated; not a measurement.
{"formula": "Ba2TaO3N", "space_group": "Cmcm", "property": "electric field gradients and quadrupole couplings", "method": {"name": "r²SCAN", "program": "dft", "known_error": "In our tests on 74 crystals, 83 quadrupole couplings of various elements lay typically 10% from the measured ones, and within 25% four times in five, though small ones can be far off."}, "notes": ["The gradients are for atoms at rest. Vzz is the tensor's principal value of largest size. A coupling is the size of eQVzz/h, for the isotope's tabulated quadrupole moment Q (Stone, IAEA, INDC(NDS)-0833, 2021). A site's number counts its element's sites in the structure's order.", "Spin–orbit coupling is left out, which can move the gradients at and beside Ta. In our tests it moved some heavy elements' by next to nothing, and Bi's in Bi₂Se₃ by over half.", "The remaining notes are on the crystal's structure and ground state.", "The gap in r²SCAN is typically 20 to 30% too narrow, by our tests."], "caution": "Some of these results are doubtful; see the notes after them.", "values": {"sites": {"Ba": {"Vzz_1e21_V_per_m2": -5.36, "asymmetry": 0.01, "isotope": "137Ba", "quadrupole_coupling_size_MHz": 30.6, "highest_NQR_line_MHz": 15.3}, "Ta": {"Vzz_1e21_V_per_m2": 3.4, "asymmetry": 0.97, "isotope": "181Ta", "quadrupole_coupling_size_MHz": 261, "highest_NQR_line_MHz": 50.2}, "O1": {"Vzz_1e21_V_per_m2": 2.48, "asymmetry": 0.29, "isotope": "17O", "quadrupole_coupling_size_MHz": 1.53, "highest_NQR_line_MHz": 0.453}, "O2": {"Vzz_1e21_V_per_m2": -0.54, "asymmetry": 0.18, "isotope": "17O", "quadrupole_coupling_size_MHz": 0.334, "highest_NQR_line_MHz": 0.1}, "N": {"Vzz_1e21_V_per_m2": -2.54, "asymmetry": 0.2, "Vzz_axis": "towards a neighbouring Ta", "isotope": "14N", "quadrupole_coupling_size_MHz": 1.25, "highest_NQR_line_MHz": 1.0}}}, "structure": {"cell": {"a": 13.396, "b": 5.854, "c": 5.817}, "sites": [["Ba", "8g", 0.1454, 0.2383, 0.25], ["Ta", "4c", 0, 0.7306, 0.25], ["O", "4a", 0, 0, 0], ["O", "8g", 0.1504, 0.7615, 0.25], ["N", "4b", 0, 0.5, 0]], "relaxed_in": "r²SCAN", "starting_structure": "a calculated one from the Open Quantum Materials Database"}, "ground_state": {"method": "r²SCAN", "program": "dft", "energy_above_hull_meV_per_atom": 0, "magnetic_order": "none"}, "notes_on_the_results": {"notes": ["By Löwdin's projections, N's p orbital along the axis of Vzz holds 1.45 electrons, and the two across it 1.38 each on average. These counts move charge from anions to cations, so they compare only between sites with like neighbours, and to about 0.03 electron. In our tests an imbalance of under 0.2 electron followed the gradient poorly.", "Where the asymmetry is near 1, Vzz's sign and axis say little."]}, "run_times": {"this_property": ["r²SCAN single point with electric field gradients (14 atoms, 200 k-points): 13 s on 4 vCPUs (AMD EPYC).", "r²SCAN single point (14 atoms, 200 k-points): 25 s on 4 vCPUs (AMD EPYC).", "Together these used 2.5 vCPU-minutes."]}}